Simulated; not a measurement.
{"formula": "NbCr2", "space_group": "Fd-3m", "property": "lattice thermal conductivity", "of": {"temperature_K": 600}, "method": {"name": "the phonons' Boltzmann equation with three-phonon, four-phonon and isotope scattering but none by electrons, and wave-like tunnelling between branches, on forces from r²SCAN", "program": "The DFT code, phono3py 4.13 and FourPhonon 1.3, with our own scripts for the force constants", "known_error": "In our test on six metals, against the lattice's part in published calculations that have the electrons' scattering, three came within 15% and three were about 2 to 4 times too high, and four carbides and nitrides that we checked for their high values were 4 to 9 times too high."}, "notes": ["The conductivity is a mean over directions, for the perfect lattice as it is at 0 K, whether or not that survives to this temperature.", "The force constants were fitted to the forces in 78 randomly displaced supercells, without the long-range forces of Born charges, which need a gap.", "In r²SCAN the crystal has no gap, or one of under 0.1 eV. Heat that electrons carry, which is most of a good metal's, is left out, and so is their scattering of phonons. In our test, InAs, InSb and black phosphorus, whose calculated gaps are under 0.1 eV, came within 13% of their measured conductivities. Cu, TiC and θ-TaN came within 15% of the lattice's part in published calculations that have that scattering, but W was 4 times as high. Al was about 2 to 3.5 times as high as published even without it.", "The strongest bonds set the cubic forces' share, which says little of a loosely held atom.", "The carriers' medians are weighted by the heat that each mode carries, and that of the free path needn't be the product of the other two. These medians follow whichever modes still carry the heat, so more scattering can raise them.", "Branches are counted from the lowest at each wavevector.", "The phonons' mesh has 2,197 wavevectors, and a listed mode's share of the heat is that of all its equivalent wavevectors together. The modes nearest Γ also stand for the longer waves that the mesh misses, so their shares, and those of the lowest frequencies, depend on the mesh.", "Tunnelling between branches is in the conductivity, and is left out of the shares of the heat and of the medians. Tunnelling isn't calculated again for any figure in grains, with one isotope or without four-phonon scattering.", "The grains' walls are taken to scatter every phonon.", "The heat capacity and the diffusivity too are the vibrations' alone.", "The supercells' electrons are smeared by 0.2 eV, which weakens any anomaly that comes from the Fermi surface.", "Wavevectors q are in the reciprocal axes of the conventional cell.", "The remaining notes are on the crystal's structure and ground state.", "r²SCAN puts the magnetic metals Cr, Fe and Co too low in energy beside many of their compounds, so one that has been made can seem unstable, most of all where that element is among its competing phases."], "caution": "Some of these results are doubtful; see the notes after them.", "structure": {"origin_choice": 2, "cell": {"a": 6.914}, "sites": [["Nb", "8a", 0.125, 0.125, 0.125], ["Cr", "16d", 0.5, 0.5, 0.5]], "relaxed_in": "r²SCAN", "starting_structure": "a measured one from the Crystallography Open Database"}, "values": {"conductivity_W_per_m_K": 20, "isotopically_pure_conductivity_W_per_m_K": 20, "conductivity_in_100_nm_grains_W_per_m_K": 14, "lattice_thermal_diffusivity_mm2_per_s": 6.7, "isochoric_heat_capacity_MJ_per_m3_K": 2.94, "heat_carriers": {"median_free_path_nm": 22, "median_speed_km_per_s": 2.8, "median_lifetime_ps": 8.6, "percent_of_heat_capacity_that_carries_half_the_heat": 4.5}, "frequency_below_which_heat_is_carried_cm-1": {"50%": 115, "90%": 246}, "percent_of_heat_by_frequency_cm-1": {"0 to 50": 21, "50 to 100": 21, "100 to 150": 22, "150 to 200": 19, "200 to 250": 8, "250 to 300": 7, "over 300": 2}, "percent_of_heat_by_branch": {"1": 19, "2": 20, "3": 25, "4": 4, "5": 3, "6": 5, "7 to 18": 24}, "modes_that_carry_the_most_heat": [{"branch": 3, "at": "q = (1/13, 1/13, 1/13)", "equivalent_wavevectors": 8, "frequency_cm-1": 43, "speed_km_per_s": 6.6, "lifetime_ps": 54, "percent_of_heat": 4.0}, {"branch": 3, "at": "q = (3/13, 1/13, 1/13)", "equivalent_wavevectors": 24, "frequency_cm-1": 79, "speed_km_per_s": 6.1, "lifetime_ps": 21, "percent_of_heat": 2.9}, {"branch": 3, "at": "q = (2/13, 0, 0)", "equivalent_wavevectors": 6, "frequency_cm-1": 48, "speed_km_per_s": 6.3, "lifetime_ps": 60, "percent_of_heat": 2.9}, {"branch": 1, "at": "q = (1/13, 1/13, 1/13)", "equivalent_wavevectors": 8, "frequency_cm-1": 19, "speed_km_per_s": 2.9, "lifetime_ps": 170, "percent_of_heat": 2.5}, {"branch": 2, "at": "q = (1/13, 1/13, 1/13)", "equivalent_wavevectors": 8, "frequency_cm-1": 19, "speed_km_per_s": 2.9, "lifetime_ps": 170, "percent_of_heat": 2.5}, {"branch": 3, "at": "q = (2/13, 2/13, 0)", "equivalent_wavevectors": 12, "frequency_cm-1": 69, "speed_km_per_s": 6.3, "lifetime_ps": 23, "percent_of_heat": 1.9}, {"branch": 3, "at": "q = (3/13, 3/13, 1/13)", "equivalent_wavevectors": 24, "frequency_cm-1": 104, "speed_km_per_s": 5.8, "lifetime_ps": 13, "percent_of_heat": 1.4}, {"branch": 3, "at": "q = (4/13, 2/13, 0)", "equivalent_wavevectors": 24, "frequency_cm-1": 105, "speed_km_per_s": 5.7, "lifetime_ps": 13, "percent_of_heat": 1.3}], "heat_capacity_weighted_anharmonic_linewidth_percent_of_frequency": 0.51, "cubic_forces_at_classical_thermal_displacements_percent_of_harmonic": 12, "four_phonon_percent_of_heat_carrying_phonons_scattering": 8, "tunnelling_percent_of_conductivity": 1}, "ground_state": {"method": "r²SCAN", "program": "dft", "energy_above_hull_meV_per_atom": 151, "magnetic_order": "none"}, "notes_on_the_results": {"notes": ["Its phonons live so long that scattering by electrons, which is left out, may well dominate. So the conductivity may be several times too high, and fall too fast with temperature.", "The conductivity would be 10% higher without four-phonon scattering, and 3% lower in the relaxation-time approximation.", "Our own correction for the longest sound waves, which phono3py's mesh samples poorly, gives 7% of the conductivity.", "A separate calculation of its harmonic spectrum, by frozen waves, found no imaginary mode at its own wavevectors."]}, "run_times": {"this_property": ["Drawing of randomly displaced supercells: 1 s on 4 vCPUs (AMD EPYC).", "r²SCAN single point, 68 runs: from 11 s (18 atoms, 75 k-points) to 68 s (30 atoms, 80 k-points) on 16 vCPUs, summing to 32 min.", "r²SCAN single point, 14 runs (18 atoms): from 36 s to 85 s (both of those: 60 k-points) on 4 vCPUs, summing to 12 min.", "phono3py and FourPhonon, phonon Boltzmann transport with three-phonon scattering and randomly sampled four-phonon processes, after a fit of force constants to given forces (6 atoms, 2,197 three-phonon q-points): 88 s on 16 vCPUs (Intel Xeon).", "Together these used 9.8 vCPU-hours."]}}